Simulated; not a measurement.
{"material": "amorphous Ti₀.₆Hf₀.₄O₁.₄₅N₀.₃₆ on 4H-SiC", "family": "amorphous insulators on GaN and silicon carbide", "design": {"channel": "4H-SiC", "host": "Ti", "guest": "Hf", "share": 0.4, "nitrogen": 0.2}, "what": "one periodic stack of amorphous Ti₀.₆Hf₀.₄O₁.₄₅N₀.₃₆ and 4H-SiC(0001), with two interfaces", "formula": "Hf14Ti21C120H24N14O61Si120", "method": "Quenched from the melt with the learned potential PET-MAD, and partly relaxed in r²SCAN with the channel's inner planes held. The barriers use this stack's line-up, HSE06 edges for the channel, and dielectric-dependent PBE0 edges for the vibrating glass. The channel is two mirrored halves, whose backs are capped with hydrogen and face each other across a gap.", "check_against_measurements": {"summary": "Barriers for holes were compared with 18 photoemission values from three groups, mostly of simple oxides on GaN. A change of insulator within one group's values was 0.63 eV off, against 1.03 eV for predicting no change, but among the metal oxides alone it was hardly better than predicting no change. Barriers for electrons failed the same check (1.6 eV off, no better than no change), and oxynitrides, the interface's own dipole and the other properties are unchecked.", "properties": {"barrier for holes": {"bar": "missed, with an error in a change of 0.63 eV, where 0.5 was allowed and predicting no change gives 1.03", "least_change_taken_as_resolved": "0.65 eV"}}, "failed": {"barrier for electrons": "an error in a change of 1.63 eV, against a bar of 0.50 and 1.60 for predicting no change"}}, "known_limit": "Against 12 measured cases on GaN and SiC, ten of this method's conduction edges were within about 0.8 eV, as often high as low. MgO's was about 3 eV too low, and that of an oxide of Al and Ti 1.5 eV too high. So a change in the barrier for electrons between insulators was no better than predicting none.", "caveats": ["By our own rule, a cell is partly crystallised if its cations' strongest Bragg peak is over half a perfect crystal's. Glassy ones have 0.15 to 0.4 of it, and some lie between.", "The hybrid's gaps of these glasses can miss those of real films by about 2 eV either way. Silica's is 9.9 eV against a measured 8.9 (Afanas'ev and Stesmans, 2000), and MgO's barriers on GaN are 2.3 eV for holes and 0.1 for electrons, against a measured 1.2 and 2.8 (Supardan and colleagues, 2019)."], "quench_ps": 13.8, "partly_crystallised": false, "strongest_bragg_peak_of_the_cations": 0.269, "barriers_ev": {"electrons": -1.08, "holes": 1.528}, "r2scan_gap_at_one_k_point_ev": 1.347, "largest_force_left_ev_angstrom": 0.044, "structure_from_learned_potential": {"lattice_angstrom": [[9.228, 5.328, 0.0], [-9.228, 5.328, 0.0], [0.0, 0.0, 43.474]], "sites_fractional": [["Si", 0.9983, 0.5041, 0.6306], ["Si", 0.1654, 0.8341, 0.6309], ["Si", 0.9987, 0.0022, 0.6303], ["Si", 0.167, 0.3336, 0.6301], ["Si", 0.3263, 0.6649, 0.6314], ["Si", 0.3308, 0.1645, 0.6305], ["Si", 0.4984, 0.5034, 0.6296], ["Si", 0.6681, 0.8391, 0.6312], ["Si", 0.498, 0.0022, 0.6316], ["Si", 0.6672, 0.3357, 0.6291], ["Si", 0.8348, 0.6714, 0.6296], ["Si", 0.8329, 0.1698, 0.6307], ["C", 0.1642, 0.6685, 0.6156], ["C", 0.3319, 0.9995, 0.616], ["C", 0.1664, 0.167, 0.6154], ["C", 0.3316, 0.5022, 0.6156], ["C", 0.4972, 0.8332, 0.6177], ["C", 0.4982, 0.334, 0.6164], ["C", 0.6671, 0.6707, 0.6162], ["C", 0.8334, 0.0039, 0.6156], ["C", 0.6655, 0.1675, 0.6158], ["C", 0.8324, 0.503, 0.6153], ["C", 0.0009, 0.8363, 0.6157], ["C", 0.9997, 0.3368, 0.6167], ["Si", 0.1663, 0.667, 0.5726], ["Si", 0.3329, 0.9996, 0.5727], ["Si", 0.1665, 0.1664, 0.5725], ["Si", 0.3328, 0.5006, 0.5725], ["Si", 0.4993, 0.8332, 0.5734], ["Si", 0.4993, 0.3331, 0.5727], ["Si", 0.6669, 0.6678, 0.5726], ["Si", 0.8334, 0.0008, 0.5726], ["Si", 0.6664, 0.1664, 0.5726], ["Si", 0.8335, 0.5006, 0.5723], ["Si", 0.0005, 0.834, 0.5725], ["Si", 0.9999, 0.3339, 0.5729], ["C", 0.1667, 0.5, 0.5581], ["C", 0.3333, 0.8333, 0.5581], ["C", 0.1667, 1.0, 0.5581], ["C", 0.3333, 0.3333, 0.5581], ["C", 0.5, 0.6667, 0.5581], ["C", 0.5, 0.1667, 0.5581], ["C", 0.6667, 0.5, 0.5581], ["C", 0.8333, 0.8333, 0.5581], ["C", 0.6667, 1.0, 0.5581], ["C", 0.8333, 0.3333, 0.5581], ["C", 0.0, 0.6667, 0.5581], ["C", 0.0, 0.1667, 0.5581], ["Si", 0.1667, 0.5, 0.5145], ["Si", 0.3333, 0.8333, 0.5145], ["Si", 0.1667, 1.0, 0.5145], ["Si", 0.3333, 0.3333, 0.5145], ["Si", 0.5, 0.6667, 0.5145], ["Si", 0.5, 0.1667, 0.5145], ["Si", 0.6667, 0.5, 0.5145], ["Si", 0.8333, 0.8333, 0.5145], ["Si", 0.6667, 1.0, 0.5145], ["Si", 0.8333, 0.3333, 0.5145], ["Si", 0.0, 0.6667, 0.5145], ["Si", 0.0, 0.1667, 0.5145], ["C", 0.1667, 0.6667, 0.5], ["C", 0.3333, 0.0, 0.5], ["C", 0.1667, 0.1667, 0.5], ["C", 0.3333, 0.5, 0.5], ["C", 0.5, 0.8333, 0.5], ["C", 0.5, 0.3333, 0.5], ["C", 0.6667, 0.6667, 0.5], ["C", 0.8333, 0.0, 0.5], ["C", 0.6667, 0.1667, 0.5], ["C", 0.8333, 0.5, 0.5], ["C", 0.0, 0.8333, 0.5], ["C", 0.0, 0.3333, 0.5], ["Si", 0.1667, 0.6667, 0.4566], ["Si", 0.3333, 0.0, 0.4566], ["Si", 0.1667, 0.1667, 0.4566], ["Si", 0.3333, 0.5, 0.4566], ["Si", 0.5, 0.8333, 0.4566], ["Si", 0.5, 0.3333, 0.4566], ["Si", 0.6667, 0.6667, 0.4566], ["Si", 0.8333, 0.0, 0.4566], ["Si", 0.6667, 0.1667, 0.4566], ["Si", 0.8333, 0.5, 0.4566], ["Si", 0.0, 0.8333, 0.4566], ["Si", 0.0, 0.3333, 0.4566], ["C", 1.0, 0.5, 0.4423], ["C", 0.1667, 0.8333, 0.4423], ["C", 0.0, 0.0, 0.4423], ["C", 0.1667, 0.3333, 0.4423], ["C", 0.3333, 0.6667, 0.4423], ["C", 0.3333, 0.1667, 0.4423], ["C", 0.5, 0.5, 0.4423], ["C", 0.6667, 0.8333, 0.4423], ["C", 0.5, 1.0, 0.4423], ["C", 0.6667, 0.3333, 0.4423], ["C", 0.8333, 0.6667, 0.4423], ["C", 0.8333, 0.1667, 0.4423], ["Si", 1.0, 0.5, 0.3987], ["Si", 0.1667, 0.8333, 0.3987], ["Si", 0.0, 0.0, 0.3987], ["Si", 0.1667, 0.3333, 0.3987], ["Si", 0.3333, 0.6667, 0.3987], ["Si", 0.3333, 0.1667, 0.3987], ["Si", 0.5, 0.5, 0.3987], ["Si", 0.6667, 0.8333, 0.3987], ["Si", 0.5, 1.0, 0.3987], ["Si", 0.6667, 0.3333, 0.3987], ["Si", 0.8333, 0.6667, 0.3987], ["Si", 0.8333, 0.1667, 0.3987], ["C", 0.1667, 0.6667, 0.3842], ["C", 0.3333, 0.0, 0.3842], ["C", 0.1667, 0.1667, 0.3842], ["C", 0.3333, 0.5, 0.3842], ["C", 0.5, 0.8333, 0.3842], ["C", 0.5, 0.3333, 0.3842], ["C", 0.6667, 0.6667, 0.3842], ["C", 0.8333, 0.0, 0.3842], ["C", 0.6667, 0.1667, 0.3842], ["C", 0.8333, 0.5, 0.3842], ["C", 0.0, 0.8333, 0.3842], ["C", 0.0, 0.3333, 0.3842], ["H", 0.1667, 0.6667, 0.3596], ["H", 0.3333, 0.0, 0.3596], ["H", 0.1667, 0.1667, 0.3596], ["H", 0.3333, 0.5, 0.3596], ["H", 0.5, 0.8333, 0.3596], ["H", 0.5, 0.3333, 0.3596], ["H", 0.6667, 0.6667, 0.3596], ["H", 0.8333, 0.0, 0.3596], ["H", 0.6667, 0.1667, 0.3596], ["H", 0.8333, 0.5, 0.3596], ["H", 0.0, 0.8333, 0.3596], ["H", 0.0, 0.3333, 0.3596], ["Si", 0.9998, 0.4995, 0.0005], ["Si", 0.171, 0.8345, 0.999], ["Si", 0.0025, 0.0014, 0.9994], ["Si", 0.1695, 0.3385, 0.9978], ["Si", 0.3382, 0.6666, 0.9987], ["Si", 0.335, 0.1684, 0.9996], ["Si", 0.5027, 0.5014, 0.9996], ["Si", 0.6744, 0.8347, 0.0019], ["Si", 0.5042, 0.001, 0.9978], ["Si", 0.6651, 0.3345, 0.0012], ["Si", 0.8381, 0.6687, 0.999], ["Si", 0.8334, 0.171, 0.9983], ["C", 0.171, 0.6672, 0.0136], ["C", 0.3368, 0.0015, 0.013], ["C", 0.1681, 0.1697, 0.0128], ["C", 0.3359, 0.5014, 0.0138], ["C", 0.5034, 0.8338, 0.0135], ["C", 0.4995, 0.3347, 0.015], ["C", 0.6704, 0.6663, 0.0144], ["C", 0.8374, 0.0049, 0.014], ["C", 0.6669, 0.1678, 0.0144], ["C", 0.8335, 0.501, 0.0145], ["C", 0.0041, 0.8354, 0.0141], ["C", 0.002, 0.3337, 0.0136], ["Si", 0.1678, 0.6668, 0.0575], ["Si", 0.3341, 0.0003, 0.0572], ["Si", 0.1668, 0.1674, 0.0572], ["Si", 0.3335, 0.5003, 0.0575], ["Si", 0.5001, 0.8333, 0.0575], ["Si", 0.4997, 0.3335, 0.058], ["Si", 0.6673, 0.6661, 0.0579], ["Si", 0.8343, 0.0014, 0.0577], ["Si", 0.6665, 0.1666, 0.0576], ["Si", 0.8332, 0.5003, 0.0579], ["Si", 0.0007, 0.8337, 0.0576], ["Si", 0.0004, 0.3331, 0.0574], ["C", 0.1667, 0.5, 0.0723], ["C", 0.3333, 0.8333, 0.0723], ["C", 0.1667, 1.0, 0.0723], ["C", 0.3333, 0.3333, 0.0723], ["C", 0.5, 0.6667, 0.0723], ["C", 0.5, 0.1667, 0.0723], ["C", 0.6667, 0.5, 0.0723], ["C", 0.8333, 0.8333, 0.0723], ["C", 0.6667, 1.0, 0.0723], ["C", 0.8333, 0.3333, 0.0723], ["C", 0.0, 0.6667, 0.0723], ["C", 0.0, 0.1667, 0.0723], ["Si", 0.1667, 0.5, 0.1158], ["Si", 0.3333, 0.8333, 0.1158], ["Si", 0.1667, 1.0, 0.1158], ["Si", 0.3333, 0.3333, 0.1158], ["Si", 0.5, 0.6667, 0.1158], ["Si", 0.5, 0.1667, 0.1158], ["Si", 0.6667, 0.5, 0.1158], ["Si", 0.8333, 0.8333, 0.1158], ["Si", 0.6667, 1.0, 0.1158], ["Si", 0.8333, 0.3333, 0.1158], ["Si", 0.0, 0.6667, 0.1158], ["Si", 0.0, 0.1667, 0.1158], ["C", 0.1667, 0.6667, 0.1303], ["C", 0.3333, 0.0, 0.1303], ["C", 0.1667, 0.1667, 0.1303], ["C", 0.3333, 0.5, 0.1303], ["C", 0.5, 0.8333, 0.1303], ["C", 0.5, 0.3333, 0.1303], ["C", 0.6667, 0.6667, 0.1303], ["C", 0.8333, 0.0, 0.1303], ["C", 0.6667, 0.1667, 0.1303], ["C", 0.8333, 0.5, 0.1303], ["C", 0.0, 0.8333, 0.1303], ["C", 0.0, 0.3333, 0.1303], ["Si", 0.1667, 0.6667, 0.1738], ["Si", 0.3333, 0.0, 0.1738], ["Si", 0.1667, 0.1667, 0.1738], ["Si", 0.3333, 0.5, 0.1738], ["Si", 0.5, 0.8333, 0.1738], ["Si", 0.5, 0.3333, 0.1738], ["Si", 0.6667, 0.6667, 0.1738], ["Si", 0.8333, 0.0, 0.1738], ["Si", 0.6667, 0.1667, 0.1738], ["Si", 0.8333, 0.5, 0.1738], ["Si", 0.0, 0.8333, 0.1738], ["Si", 0.0, 0.3333, 0.1738], ["C", 1.0, 0.5, 0.1881], ["C", 0.1667, 0.8333, 0.1881], ["C", 0.0, 0.0, 0.1881], ["C", 0.1667, 0.3333, 0.1881], ["C", 0.3333, 0.6667, 0.1881], ["C", 0.3333, 0.1667, 0.1881], ["C", 0.5, 0.5, 0.1881], ["C", 0.6667, 0.8333, 0.1881], ["C", 0.5, 1.0, 0.1881], ["C", 0.6667, 0.3333, 0.1881], ["C", 0.8333, 0.6667, 0.1881], ["C", 0.8333, 0.1667, 0.1881], ["Si", 1.0, 0.5, 0.2317], ["Si", 0.1667, 0.8333, 0.2317], ["Si", 0.0, 0.0, 0.2317], ["Si", 0.1667, 0.3333, 0.2317], ["Si", 0.3333, 0.6667, 0.2317], ["Si", 0.3333, 0.1667, 0.2317], ["Si", 0.5, 0.5, 0.2317], ["Si", 0.6667, 0.8333, 0.2317], ["Si", 0.5, 1.0, 0.2317], ["Si", 0.6667, 0.3333, 0.2317], ["Si", 0.8333, 0.6667, 0.2317], ["Si", 0.8333, 0.1667, 0.2317], ["C", 0.1667, 0.6667, 0.2462], ["C", 0.3333, 0.0, 0.2462], ["C", 0.1667, 0.1667, 0.2462], ["C", 0.3333, 0.5, 0.2462], ["C", 0.5, 0.8333, 0.2462], ["C", 0.5, 0.3333, 0.2462], ["C", 0.6667, 0.6667, 0.2462], ["C", 0.8333, 0.0, 0.2462], ["C", 0.6667, 0.1667, 0.2462], ["C", 0.8333, 0.5, 0.2462], ["C", 0.0, 0.8333, 0.2462], ["C", 0.0, 0.3333, 0.2462], ["H", 0.1667, 0.6667, 0.2708], ["H", 0.3333, 0.0, 0.2708], ["H", 0.1667, 0.1667, 0.2708], ["H", 0.3333, 0.5, 0.2708], ["H", 0.5, 0.8333, 0.2708], ["H", 0.5, 0.3333, 0.2708], ["H", 0.6667, 0.6667, 0.2708], ["H", 0.8333, 0.0, 0.2708], ["H", 0.6667, 0.1667, 0.2708], ["H", 0.8333, 0.5, 0.2708], ["H", 0.0, 0.8333, 0.2708], ["H", 0.0, 0.3333, 0.2708], ["Hf", 0.4202, 0.04, 0.8094], ["O", 0.8463, 0.6769, 0.6675], ["O", 0.5726, 0.8934, 0.7703], ["O", 0.3199, 0.1505, 0.6683], ["O", 0.7829, 0.7358, 0.8512], ["Hf", 0.1828, 0.1869, 0.6976], ["Ti", 0.4634, 0.6499, 0.8169], ["N", 0.8553, 0.6843, 0.9591], ["O", 0.4743, 0.698, 0.7242], ["O", 0.5063, 0.3859, 0.7784], ["O", 0.4122, 0.2074, 0.8354], ["O", 0.9294, 0.9149, 0.7842], ["Ti", 0.4265, 0.8336, 0.872], ["O", 0.7313, 0.846, 0.9087], ["O", 0.9757, 0.6652, 0.7179], ["O", 0.2603, 0.0849, 0.7868], ["Ti", 0.948, 0.3052, 0.7223], ["O", 0.5859, 0.16, 0.7797], ["O", 0.2115, 0.8926, 0.8329], ["O", 0.6557, 0.697, 0.7983], ["O", 0.3215, 0.8373, 0.7894], ["O", 0.0444, 0.736, 0.786], ["O", 0.684, 0.3444, 0.6669], ["O", 0.3582, 0.6669, 0.9595], ["N", 0.1337, 0.2611, 0.8222], ["Ti", 0.7965, 0.5092, 0.6955], ["O", 0.7694, 0.4811, 0.7789], ["O", 0.3796, 0.3861, 0.9062], ["O", 0.8093, 0.08, 0.8012], ["O", 0.8249, 0.1683, 0.6686], ["O", 0.1645, 0.9936, 0.7157], ["Hf", 0.8074, 0.8966, 0.8213], ["Ti", 0.1492, 0.9146, 0.8751], ["Ti", 0.8204, 0.9899, 0.6964], ["O", 0.1629, 0.83, 0.6692], ["Hf", 0.9815, 0.4359, 0.8817], ["O", 0.3002, 0.8166, 0.7217], ["Ti", 0.7238, 0.1125, 0.8665], ["O", 0.8672, 0.2993, 0.8438], ["O", 0.0088, 0.6158, 0.8525], ["Hf", 0.9747, 0.2963, 0.8074], ["N", 0.4945, 0.0191, 0.6709], ["Hf", 0.9637, 0.549, 0.7589], ["N", 0.5438, 0.256, 0.9063], ["O", 0.3424, 0.1804, 0.9616], ["Hf", 0.54, 0.8375, 0.9371], ["O", 0.6901, 0.8308, 0.9637], ["O", 0.5923, 0.8113, 0.8451], ["Hf", 0.3294, 0.2909, 0.8062], ["Hf", 0.4799, 0.5263, 0.7104], ["Hf", 0.5079, 0.3589, 0.8727], ["N", 0.5164, 0.9958, 0.9582], ["Ti", 0.1581, 0.6473, 0.6965], ["O", 0.2037, 0.0996, 0.8836], ["Ti", 0.4008, 0.7583, 0.7536], ["O", 0.3143, 0.6883, 0.8397], ["N", 0.4976, 0.1608, 0.7208], ["O", 0.024, 0.9619, 0.8385], ["O", 0.1125, 0.3412, 0.8886], ["Hf", 0.0763, 0.1645, 0.8647], ["O", 0.3213, 0.3437, 0.7246], ["Ti", 0.9918, 0.8503, 0.6973], ["O", 0.9948, 0.5181, 0.6683], ["Ti", 0.6518, 0.5215, 0.8072], ["O", 0.9908, 0.5029, 0.9635], ["Ti", 0.7011, 0.0838, 0.766], ["O", 0.169, 0.823, 0.9614], ["O", 0.8129, 0.2398, 0.8985], ["N", 0.4422, 0.6933, 0.8981], ["O", 0.2888, 0.868, 0.8875], ["O", 0.5419, 0.0285, 0.8436], ["Ti", 0.6504, 0.1687, 0.6955], ["O", 0.0701, 0.5169, 0.7974], ["N", 0.9818, 0.7968, 0.9003], ["O", 0.8207, 0.1813, 0.9612], ["O", 0.9914, 0.9919, 0.9613], ["N", 0.7335, 0.0825, 0.7229], ["O", 0.6519, 0.5615, 0.8929], ["O", 0.5922, 0.9896, 0.8988], ["Ti", 0.0857, 0.9228, 0.7991], ["O", 0.8635, 0.5059, 0.9035], ["Ti", 0.869, 0.8379, 0.9381], ["O", 0.1723, 0.3232, 0.667], ["Ti", 0.8522, 0.6286, 0.8735], ["O", 0.2937, 0.6495, 0.6687], ["N", 0.7948, 0.3662, 0.7226], ["Ti", 0.6248, 0.7118, 0.8813], ["O", 0.3617, 0.605, 0.7812], ["O", 0.684, 0.8599, 0.6684], ["N", 0.4595, 0.4851, 0.8318], ["O", 0.695, 0.4569, 0.8432], ["Hf", 0.6612, 0.1808, 0.9346], ["Ti", 0.6148, 0.338, 0.7461], ["O", 0.5019, 0.4944, 0.9616], ["Ti", 0.3479, 0.0012, 0.6999], ["N", 0.6489, 0.496, 0.7203], ["Hf", 0.2691, 0.488, 0.9239], ["O", 0.4957, 0.5118, 0.6664], ["O", 0.854, 0.0481, 0.8603], ["N", 0.9925, 0.9975, 0.6698], ["O", 0.1394, 0.574, 0.9106], ["N", 0.0971, 0.503, 0.7269], ["O", 0.8486, 0.8577, 0.7177], ["Hf", 0.0255, 0.6624, 0.9357], ["O", 0.1812, 0.3616, 0.96], ["Ti", 0.1691, 0.7007, 0.817], ["Ti", 0.4749, 0.3288, 0.9388], ["O", 0.646, 0.3285, 0.9629], ["O", 0.9035, 0.2917, 0.7645], ["O", 0.0033, 0.1671, 0.7177]]}, "structure_after_r2scan": {"lattice_angstrom": [[9.228, 5.328, 0.0], [-9.228, 5.328, 0.0], [0.0, 0.0, 43.474]], "sites_fractional": [["Si", 0.9975, 0.5017, 0.6307], ["Si", 0.1646, 0.832, 0.6309], ["Si", 0.9972, 0.9999, 0.6306], ["Si", 0.1662, 0.3321, 0.6304], ["Si", 0.3261, 0.6629, 0.6314], ["Si", 0.3299, 0.1632, 0.6306], ["Si", 0.4976, 0.5013, 0.6295], ["Si", 0.6667, 0.8366, 0.6312], ["Si", 0.4967, 0.0002, 0.6315], ["Si", 0.666, 0.3341, 0.6292], ["Si", 0.8333, 0.669, 0.6297], ["Si", 0.8324, 0.1687, 0.6311], ["C", 0.1637, 0.6666, 0.6159], ["C", 0.3308, 0.9982, 0.6161], ["C", 0.1653, 0.1656, 0.6158], ["C", 0.3308, 0.5002, 0.6159], ["C", 0.4964, 0.8316, 0.6178], ["C", 0.4975, 0.3324, 0.6166], ["C", 0.6662, 0.669, 0.6164], ["C", 0.8322, 0.0024, 0.6161], ["C", 0.6651, 0.1663, 0.6162], ["C", 0.8317, 0.5012, 0.6156], ["C", 0.9998, 0.8343, 0.616], ["C", 0.9992, 0.3349, 0.617], ["Si", 0.1661, 0.6666, 0.5726], ["Si", 0.3327, 0.9993, 0.5727], ["Si", 0.1663, 0.1661, 0.5726], ["Si", 0.3326, 0.5002, 0.5726], ["Si", 0.4991, 0.8328, 0.5733], ["Si", 0.4992, 0.3327, 0.5726], ["Si", 0.6668, 0.6674, 0.5727], ["Si", 0.8333, 0.0006, 0.5727], ["Si", 0.6663, 0.1661, 0.5726], ["Si", 0.8333, 0.5003, 0.5723], ["Si", 0.0003, 0.8337, 0.5725], ["Si", 0.9998, 0.3335, 0.5729], ["C", 0.1667, 0.5, 0.5581], ["C", 0.3333, 0.8333, 0.5581], ["C", 0.1667, 1.0, 0.5581], ["C", 0.3333, 0.3333, 0.5581], ["C", 0.5, 0.6667, 0.5581], ["C", 0.5, 0.1667, 0.5581], ["C", 0.6667, 0.5, 0.5581], ["C", 0.8333, 0.8333, 0.5581], ["C", 0.6667, 1.0, 0.5581], ["C", 0.8333, 0.3333, 0.5581], ["C", 0.0, 0.6667, 0.5581], ["C", 0.0, 0.1667, 0.5581], ["Si", 0.1667, 0.5, 0.5145], ["Si", 0.3333, 0.8333, 0.5145], ["Si", 0.1667, 1.0, 0.5145], ["Si", 0.3333, 0.3333, 0.5145], ["Si", 0.5, 0.6667, 0.5145], ["Si", 0.5, 0.1667, 0.5145], ["Si", 0.6667, 0.5, 0.5145], ["Si", 0.8333, 0.8333, 0.5145], ["Si", 0.6667, 1.0, 0.5145], ["Si", 0.8333, 0.3333, 0.5145], ["Si", 0.0, 0.6667, 0.5145], ["Si", 0.0, 0.1667, 0.5145], ["C", 0.1667, 0.6667, 0.5], ["C", 0.3333, 0.0, 0.5], ["C", 0.1667, 0.1667, 0.5], ["C", 0.3333, 0.5, 0.5], ["C", 0.5, 0.8333, 0.5], ["C", 0.5, 0.3333, 0.5], ["C", 0.6667, 0.6667, 0.5], ["C", 0.8333, 0.0, 0.5], ["C", 0.6667, 0.1667, 0.5], ["C", 0.8333, 0.5, 0.5], ["C", 0.0, 0.8333, 0.5], ["C", 0.0, 0.3333, 0.5], ["Si", 0.1667, 0.6667, 0.4566], ["Si", 0.3333, 0.0, 0.4566], ["Si", 0.1667, 0.1667, 0.4566], ["Si", 0.3333, 0.5, 0.4566], ["Si", 0.5, 0.8333, 0.4566], ["Si", 0.5, 0.3333, 0.4566], ["Si", 0.6667, 0.6667, 0.4566], ["Si", 0.8333, 0.0, 0.4566], ["Si", 0.6667, 0.1667, 0.4566], ["Si", 0.8333, 0.5, 0.4566], ["Si", 0.0, 0.8333, 0.4566], ["Si", 0.0, 0.3333, 0.4566], ["C", 1.0, 0.5, 0.4423], ["C", 0.1667, 0.8333, 0.4423], ["C", 0.0, 0.0, 0.4423], ["C", 0.1667, 0.3333, 0.4423], ["C", 0.3333, 0.6667, 0.4423], ["C", 0.3333, 0.1667, 0.4423], ["C", 0.5, 0.5, 0.4423], ["C", 0.6667, 0.8333, 0.4423], ["C", 0.5, 1.0, 0.4423], ["C", 0.6667, 0.3333, 0.4423], ["C", 0.8333, 0.6667, 0.4423], ["C", 0.8333, 0.1667, 0.4423], ["Si", 1.0, 0.5, 0.3987], ["Si", 0.1667, 0.8333, 0.3987], ["Si", 0.0, 0.0, 0.3987], ["Si", 0.1667, 0.3333, 0.3987], ["Si", 0.3333, 0.6667, 0.3987], ["Si", 0.3333, 0.1667, 0.3987], ["Si", 0.5, 0.5, 0.3987], ["Si", 0.6667, 0.8333, 0.3987], ["Si", 0.5, 1.0, 0.3987], ["Si", 0.6667, 0.3333, 0.3987], ["Si", 0.8333, 0.6667, 0.3987], ["Si", 0.8333, 0.1667, 0.3987], ["C", 0.1667, 0.6667, 0.3842], ["C", 0.3333, 0.0, 0.3842], ["C", 0.1667, 0.1667, 0.3842], ["C", 0.3333, 0.5, 0.3842], ["C", 0.5, 0.8333, 0.3842], ["C", 0.5, 0.3333, 0.3842], ["C", 0.6667, 0.6667, 0.3842], ["C", 0.8333, 0.0, 0.3842], ["C", 0.6667, 0.1667, 0.3842], ["C", 0.8333, 0.5, 0.3842], ["C", 0.0, 0.8333, 0.3842], ["C", 0.0, 0.3333, 0.3842], ["H", 0.1667, 0.6667, 0.3596], ["H", 0.3333, 0.0, 0.3596], ["H", 0.1667, 0.1667, 0.3596], ["H", 0.3333, 0.5, 0.3596], ["H", 0.5, 0.8333, 0.3596], ["H", 0.5, 0.3333, 0.3596], ["H", 0.6667, 0.6667, 0.3596], ["H", 0.8333, 0.0, 0.3596], ["H", 0.6667, 0.1667, 0.3596], ["H", 0.8333, 0.5, 0.3596], ["H", 0.0, 0.8333, 0.3596], ["H", 0.0, 0.3333, 0.3596], ["Si", 0.9989, 0.4978, 0.001], ["Si", 0.1694, 0.8318, 0.9994], ["Si", 0.0008, 0.9988, 0.9996], ["Si", 0.1684, 0.3363, 0.9983], ["Si", 0.3369, 0.6639, 0.9991], ["Si", 0.3337, 0.1659, 0.0], ["Si", 0.5014, 0.4987, 0.9999], ["Si", 0.673, 0.8326, 0.0021], ["Si", 0.5036, 0.9983, 0.9982], ["Si", 0.6641, 0.3317, 0.0014], ["Si", 0.8373, 0.6668, 0.9994], ["Si", 0.8328, 0.1695, 0.9987], ["C", 0.1701, 0.6653, 0.0139], ["C", 0.3358, 0.9992, 0.0131], ["C", 0.1668, 0.1674, 0.0129], ["C", 0.3351, 0.4992, 0.014], ["C", 0.5023, 0.8313, 0.0138], ["C", 0.4989, 0.3324, 0.0151], ["C", 0.6692, 0.6643, 0.0145], ["C", 0.8364, 0.0031, 0.0141], ["C", 0.6663, 0.1659, 0.0146], ["C", 0.8323, 0.4987, 0.0146], ["C", 0.0034, 0.8339, 0.0143], ["C", 0.0014, 0.3323, 0.0139], ["Si", 0.1677, 0.6664, 0.0575], ["Si", 0.334, 0.9999, 0.0573], ["Si", 0.1664, 0.1668, 0.0573], ["Si", 0.3334, 0.4998, 0.0576], ["Si", 0.4999, 0.8329, 0.0576], ["Si", 0.4996, 0.3331, 0.0581], ["Si", 0.6671, 0.6656, 0.0579], ["Si", 0.8341, 0.0012, 0.0577], ["Si", 0.6663, 0.1662, 0.0578], ["Si", 0.8328, 0.4999, 0.0579], ["Si", 0.0006, 0.8334, 0.0576], ["Si", 0.0002, 0.3328, 0.0575], ["C", 0.1667, 0.5, 0.0723], ["C", 0.3333, 0.8333, 0.0723], ["C", 0.1667, 1.0, 0.0723], ["C", 0.3333, 0.3333, 0.0723], ["C", 0.5, 0.6667, 0.0723], ["C", 0.5, 0.1667, 0.0723], ["C", 0.6667, 0.5, 0.0723], ["C", 0.8333, 0.8333, 0.0723], ["C", 0.6667, 1.0, 0.0723], ["C", 0.8333, 0.3333, 0.0723], ["C", 0.0, 0.6667, 0.0723], ["C", 0.0, 0.1667, 0.0723], ["Si", 0.1667, 0.5, 0.1158], ["Si", 0.3333, 0.8333, 0.1158], ["Si", 0.1667, 1.0, 0.1158], ["Si", 0.3333, 0.3333, 0.1158], ["Si", 0.5, 0.6667, 0.1158], ["Si", 0.5, 0.1667, 0.1158], ["Si", 0.6667, 0.5, 0.1158], ["Si", 0.8333, 0.8333, 0.1158], ["Si", 0.6667, 1.0, 0.1158], ["Si", 0.8333, 0.3333, 0.1158], ["Si", 0.0, 0.6667, 0.1158], ["Si", 0.0, 0.1667, 0.1158], ["C", 0.1667, 0.6667, 0.1303], ["C", 0.3333, 0.0, 0.1303], ["C", 0.1667, 0.1667, 0.1303], ["C", 0.3333, 0.5, 0.1303], ["C", 0.5, 0.8333, 0.1303], ["C", 0.5, 0.3333, 0.1303], ["C", 0.6667, 0.6667, 0.1303], ["C", 0.8333, 0.0, 0.1303], ["C", 0.6667, 0.1667, 0.1303], ["C", 0.8333, 0.5, 0.1303], ["C", 0.0, 0.8333, 0.1303], ["C", 0.0, 0.3333, 0.1303], ["Si", 0.1667, 0.6667, 0.1738], ["Si", 0.3333, 0.0, 0.1738], ["Si", 0.1667, 0.1667, 0.1738], ["Si", 0.3333, 0.5, 0.1738], ["Si", 0.5, 0.8333, 0.1738], ["Si", 0.5, 0.3333, 0.1738], ["Si", 0.6667, 0.6667, 0.1738], ["Si", 0.8333, 0.0, 0.1738], ["Si", 0.6667, 0.1667, 0.1738], ["Si", 0.8333, 0.5, 0.1738], ["Si", 0.0, 0.8333, 0.1738], ["Si", 0.0, 0.3333, 0.1738], ["C", 1.0, 0.5, 0.1881], ["C", 0.1667, 0.8333, 0.1881], ["C", 0.0, 0.0, 0.1881], ["C", 0.1667, 0.3333, 0.1881], ["C", 0.3333, 0.6667, 0.1881], ["C", 0.3333, 0.1667, 0.1881], ["C", 0.5, 0.5, 0.1881], ["C", 0.6667, 0.8333, 0.1881], ["C", 0.5, 1.0, 0.1881], ["C", 0.6667, 0.3333, 0.1881], ["C", 0.8333, 0.6667, 0.1881], ["C", 0.8333, 0.1667, 0.1881], ["Si", 1.0, 0.5, 0.2317], ["Si", 0.1667, 0.8333, 0.2317], ["Si", 0.0, 0.0, 0.2317], ["Si", 0.1667, 0.3333, 0.2317], ["Si", 0.3333, 0.6667, 0.2317], ["Si", 0.3333, 0.1667, 0.2317], ["Si", 0.5, 0.5, 0.2317], ["Si", 0.6667, 0.8333, 0.2317], ["Si", 0.5, 1.0, 0.2317], ["Si", 0.6667, 0.3333, 0.2317], ["Si", 0.8333, 0.6667, 0.2317], ["Si", 0.8333, 0.1667, 0.2317], ["C", 0.1667, 0.6667, 0.2462], ["C", 0.3333, 0.0, 0.2462], ["C", 0.1667, 0.1667, 0.2462], ["C", 0.3333, 0.5, 0.2462], ["C", 0.5, 0.8333, 0.2462], ["C", 0.5, 0.3333, 0.2462], ["C", 0.6667, 0.6667, 0.2462], ["C", 0.8333, 0.0, 0.2462], ["C", 0.6667, 0.1667, 0.2462], ["C", 0.8333, 0.5, 0.2462], ["C", 0.0, 0.8333, 0.2462], ["C", 0.0, 0.3333, 0.2462], ["H", 0.1667, 0.6667, 0.2708], ["H", 0.3333, 0.0, 0.2708], ["H", 0.1667, 0.1667, 0.2708], ["H", 0.3333, 0.5, 0.2708], ["H", 0.5, 0.8333, 0.2708], ["H", 0.5, 0.3333, 0.2708], ["H", 0.6667, 0.6667, 0.2708], ["H", 0.8333, 0.0, 0.2708], ["H", 0.6667, 0.1667, 0.2708], ["H", 0.8333, 0.5, 0.2708], ["H", 0.0, 0.8333, 0.2708], ["H", 0.0, 0.3333, 0.2708], ["Hf", 0.4193, 0.0332, 0.8087], ["O", 0.8448, 0.6732, 0.6679], ["O", 0.5703, 0.885, 0.7721], ["O", 0.3177, 0.1472, 0.6686], ["O", 0.7809, 0.7316, 0.8526], ["Hf", 0.1793, 0.1822, 0.6973], ["Ti", 0.4603, 0.6402, 0.8163], ["N", 0.8528, 0.68, 0.9593], ["O", 0.4789, 0.6931, 0.7252], ["O", 0.5038, 0.3747, 0.7783], ["O", 0.4082, 0.1992, 0.8347], ["O", 0.9253, 0.9078, 0.784], ["Ti", 0.4202, 0.8198, 0.8721], ["O", 0.7224, 0.8309, 0.9094], ["O", 0.9734, 0.6597, 0.7183], ["O", 0.2577, 0.0754, 0.7866], ["Ti", 0.9505, 0.3051, 0.7198], ["O", 0.5869, 0.1531, 0.7797], ["O", 0.2067, 0.8838, 0.8326], ["O", 0.654, 0.6862, 0.7994], ["O", 0.3188, 0.829, 0.7896], ["O", 0.0405, 0.7278, 0.7859], ["O", 0.6802, 0.3393, 0.6673], ["O", 0.357, 0.6631, 0.96], ["N", 0.1294, 0.2517, 0.8221], ["Ti", 0.7939, 0.5047, 0.6953], ["O", 0.7675, 0.4713, 0.779], ["O", 0.3761, 0.3776, 0.9065], ["O", 0.8075, 0.0717, 0.8016], ["O", 0.8251, 0.1682, 0.6696], ["O", 0.1622, 0.9893, 0.7159], ["Hf", 0.8031, 0.8877, 0.8211], ["Ti", 0.1456, 0.9069, 0.8747], ["Ti", 0.8167, 0.9827, 0.6965], ["O", 0.1618, 0.826, 0.6696], ["Hf", 0.9776, 0.4273, 0.8814], ["O", 0.299, 0.8113, 0.7221], ["Ti", 0.7181, 0.1022, 0.8664], ["O", 0.8704, 0.29, 0.8436], ["O", 0.004, 0.6072, 0.8528], ["Hf", 0.9725, 0.2876, 0.806], ["N", 0.4913, 0.014, 0.6711], ["Hf", 0.9596, 0.5409, 0.7584], ["N", 0.539, 0.2487, 0.9069], ["O", 0.3395, 0.1756, 0.962], ["Hf", 0.5368, 0.8303, 0.9373], ["O", 0.6877, 0.8274, 0.9642], ["O", 0.5854, 0.8, 0.8455], ["Hf", 0.3242, 0.2819, 0.8051], ["Hf", 0.4767, 0.5188, 0.7101], ["Hf", 0.5004, 0.3466, 0.8725], ["N", 0.5179, 0.991, 0.9586], ["Ti", 0.1582, 0.6437, 0.6959], ["O", 0.1994, 0.0924, 0.8832], ["Ti", 0.4015, 0.754, 0.7534], ["O", 0.3084, 0.678, 0.8396], ["N", 0.4958, 0.1537, 0.7209], ["O", 0.0184, 0.9518, 0.8381], ["O", 0.1077, 0.3309, 0.8891], ["Hf", 0.0699, 0.1551, 0.8642], ["O", 0.3191, 0.3374, 0.7252], ["Ti", 0.9903, 0.8456, 0.6972], ["O", 0.9931, 0.5129, 0.6688], ["Ti", 0.6476, 0.5089, 0.8066], ["O", 0.9895, 0.5019, 0.964], ["Ti", 0.7011, 0.0758, 0.7651], ["O", 0.1661, 0.8174, 0.9618], ["O", 0.8071, 0.2319, 0.8981], ["N", 0.4354, 0.6842, 0.8983], ["O", 0.2838, 0.8583, 0.8876], ["O", 0.5389, 0.0218, 0.8434], ["Ti", 0.6475, 0.1623, 0.6946], ["O", 0.0651, 0.509, 0.7973], ["N", 0.9793, 0.7909, 0.9004], ["O", 0.82, 0.1806, 0.9616], ["O", 0.9878, 0.9864, 0.9614], ["N", 0.7221, 0.0681, 0.7225], ["O", 0.6464, 0.5495, 0.8926], ["O", 0.5889, 0.9803, 0.8987], ["Ti", 0.0818, 0.9144, 0.7984], ["O", 0.8612, 0.499, 0.9037], ["Ti", 0.8663, 0.8318, 0.9382], ["O", 0.1695, 0.3214, 0.6677], ["Ti", 0.8475, 0.619, 0.8736], ["O", 0.295, 0.6468, 0.669], ["N", 0.7923, 0.3604, 0.7227], ["Ti", 0.6199, 0.7002, 0.881], ["O", 0.3583, 0.5979, 0.7809], ["O", 0.6812, 0.8554, 0.6687], ["N", 0.4519, 0.4741, 0.8318], ["O", 0.6908, 0.4487, 0.843], ["Hf", 0.6602, 0.1762, 0.9348], ["Ti", 0.6133, 0.3303, 0.7457], ["O", 0.4996, 0.4897, 0.962], ["Ti", 0.3449, 0.9955, 0.6996], ["N", 0.6461, 0.4893, 0.7207], ["Hf", 0.2637, 0.4778, 0.9239], ["O", 0.4956, 0.5059, 0.6666], ["O", 0.8476, 0.0359, 0.8612], ["N", 0.9908, 0.9938, 0.6704], ["O", 0.1342, 0.5639, 0.9112], ["N", 0.0989, 0.4981, 0.7267], ["O", 0.8491, 0.8545, 0.7183], ["Hf", 0.0274, 0.6582, 0.9356], ["O", 0.1782, 0.3569, 0.9606], ["Ti", 0.1667, 0.6938, 0.8165], ["Ti", 0.4717, 0.3232, 0.9392], ["O", 0.643, 0.3218, 0.9631], ["O", 0.9034, 0.2812, 0.7628], ["O", 0.9994, 0.162, 0.7181]]}, "definitions": "The barrier for holes is the channel's valence edge less the insulator's, and that for electrons is the insulator's conduction edge less the channel's. By our own rule, the glass's valence edge passes over one filled level for every 20 anions, which in oxides usually puts it 0.2 to 0.7 eV under the highest, and with nitrogen can put it further. Its conduction edge passes over up to as many empty levels that are spread over fewer than ten atoms.", "run_times": ["r²SCAN and HSE06 on the channel's crystal (8 atoms): 8 s on 16 vCPUs (Intel Xeon).", "melt, quench and vibrations of the glass with PET-MAD, 6 runs (104 atoms): 2,111 to 2,262 s each on 4 vCPUs (AMD EPYC).", "r²SCAN relaxation of the glass in the DFT code, 6 runs (104 atoms): 177 to 877 s each on 16 vCPUs (AMD EPYC, Intel Xeon).", "levels of the glass in the DFT code, once with HSE06 and twice with dielectric-dependent PBE0, 6 runs (104 atoms): 385 to 1,168 s each on 16 vCPUs (AMD EPYC, Intel Xeon).", "melt and quench of the insulator on the channel with PET-MAD, 10 runs (278 atoms): 1,359 to 2,768 s each on 16 vCPUs (AMD EPYC).", "r²SCAN relaxation of the stack in the DFT code, 10 runs (374 atoms): 246 to 923 s each on 16 vCPUs (AMD EPYC, Intel Xeon)."]}